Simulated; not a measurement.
{"material": "amorphous SiO₂/largely crystalline HfO₂ with an oxide layer of 75% Al and 25% Sr", "family": "dipole layers between amorphous silica and largely crystalline hafnia", "design": {"dopant": "Al", "codopant": "Sr", "share": 25}, "added_cations_1e14_per_cm2": {"Al": 5.44, "Sr": 1.81}, "method": "Learned potentials made this structure. NEP89 quenched the two films, and PET-MAD relaxed them, and then, with every mass set to 25 u, melted the middle of the stack at 5000 K, held it at 3200 K for 4.5 ps, cooled it to 1400 K in 9 ps and then to 100 K, and relaxed it. r²SCAN at 500 eV (PAW, Γ point, dipole correction) then relaxed it for up to 12 steps, towards 0.12 eV/Å. Atoms tagged 0 stayed where the potentials put them, and those tagged 2 moved as one body. The undoped stacks' and crystalline oxides' values were calculated beforehand in the DFT code, with the same PAW files. A threshold shift is the vacuum step of a blank, which is the same stack with a layer of HfO₂, less this stack's.", "check_against_measurements": "This method missed its check: for six elements, differences between mean shifts were 0.32 V off, where 0.25 was allowed and predicting no change gives 0.44. That supports a large change's direction, and not its size. The other quantities are unchecked. Measured with Al alone, in other stacks: +40 mV for each 10¹⁴/cm² (Suarez-Segovia et al., IEEE Electron Device Letters), and +0.12 V for 0.56 nm of its oxide (Zheng et al., IEEE Transactions on Electron Devices, 2022). Measured with Sr alone, in other stacks: the most negative of five caps of unknown dose (Kirsch et al., Applied Physics Letters, 2008), whose shifts were 0.25 to 0.6 V in size (Sivasubramani et al., VLSI Symposium 2007).", "limits": "There is no silicon channel, gate metal or fixed charge, and the layer was put at the interface by hand. The potentials have no explicit long-range electrostatics. PET-MAD's energies favour large dipoles more than r²SCAN's do, so it probably exaggerates differences between layers. The slab's free faces can set its gap. The melt's height is fixed by an assumed volume for each oxide, which the added thickness mostly repeats.", "note": "This is one small glass. Its step scatters from glass to glass by 0.6 to 1.2 V, depending on the layer, so only the mean of many is a prediction. A state's shares are as the DFT code divides it among the atoms, and another division would give other shares.", "zero_of_the_shifts": "The blank only adds HfO₂ to HfO₂, which should shift nothing, yet its vacuum step lies 0.26 ± 0.05 V from that of the stack with no layer, for an unknown cause. So the zero of these shifts is unsure by about that much, and those from the blank were mostly more negative than the measured ones. This layer's mean shift is negative from the blank and positive from the stack with no layer, so the calculation doesn't show which way it moves a threshold.", "threshold_shift_of_all_cells_V": {"mean": -0.218, "standard_error": 0.081, "cells": 128, "mean_from_the_stack_with_no_layer": 0.046}, "r2SCAN": {"vacuum_step_hafnia_less_silica_eV": -2.155, "slab_gap_eV": 3.896, "highest_filled_state_shares": {"O": 0.94, "Si": 0.01, "Hf": 0.02, "Al": 0.01, "Sr": 0.01}, "lowest_empty_state_shares": {"O": 0.4, "Si": 0.0, "Hf": 0.6, "Al": 0.0, "Sr": 0.0}, "threshold_shift_V": 0.532, "largest_force_left_eV_per_angstrom": 0.08, "dopants": {"Al": {"effective_coordination_number": 3.98, "oxygen_bond_angstrom": 1.798, "share_of_its_oxygens_on_Si": 0.4, "share_of_its_oxygens_on_Hf": 0.55}, "Sr": {"effective_coordination_number": 5.68, "oxygen_bond_angstrom": 2.547, "share_of_its_oxygens_on_Si": 0.15, "share_of_its_oxygens_on_Hf": 0.77}}, "Si_O_Si_bridges": 44, "oxygens_on_one_Si": 8, "O_O_bonds": 0}, "structure_from_the_learned_potentials": {"cell_angstrom": [10.5, 10.5, 29.0], "elements": "O Si O Si O O O Si Si Si Si O O O O O O O Si O O O O O O O O Si Si O O O Si Si Si Si O O O O O Si O Si Si O O Si O O O Si Si Si O O Si O O O O O O O O O O Si Si O O Si O O O O Hf O Hf O Hf O O O O O O O Hf O O O O Hf O Hf Hf Hf Hf Hf O O O O O O O O Hf Hf O O O O O O O O Hf Hf O O Hf O Hf O O Hf O Hf O Hf O O Hf O Hf O Hf Hf O Hf O O O Al O Sr O O Al O Al O Sr O O O Al Al O O Al", "tags": "1110001101110111100011001101110100101100111100011110000000010000010000011221121111111212211212212211222212111121112221121222222221121121221211221111111111111111111", "positions_angstrom": [[9.972, 3.519, 11.71], [3.278, 1.756, 12.434], [7.482, 1.442, 12.54], [8.991, 2.382, 6.577], [5.299, 9.043, 7.476], [9.316, 6.219, 5.491], [3.0, 0.348, 13.189], [8.805, 0.595, 11.966], [4.609, 7.704, 8.059], [1.917, 5.958, 11.008], [6.372, 2.405, 11.868], [1.854, 9.946, 10.268], [9.418, 9.768, 7.838], [8.714, 9.577, 12.464], [7.2, 5.23, 10.0], [3.329, 6.276, 11.739], [4.421, 5.142, 9.714], [3.86, 3.095, 8.364], [1.38, 1.75, 6.936], [6.755, 5.609, 5.483], [2.274, 2.862, 13.198], [4.644, 7.683, 9.694], [10.026, 8.776, 5.49], [5.055, 3.831, 6.224], [6.563, 2.376, 10.245], [8.68, 0.882, 10.311], [8.08, 2.36, 7.93], [4.597, 6.415, 10.721], [9.85, 5.071, 11.451], [0.202, 3.421, 14.506], [10.437, 7.407, 7.688], [6.614, 3.949, 12.352], [5.292, 5.45, 6.157], [2.692, 6.386, 6.508], [2.56, 0.73, 9.625], [8.342, 5.941, 9.116], [5.859, 6.416, 11.75], [9.721, 5.563, 9.909], [0.071, 2.704, 6.849], [8.96, 0.892, 5.872], [2.001, 4.602, 10.07], [3.173, 10.01, 14.581], [1.682, 7.297, 10.13], [1.056, 8.658, 10.789], [9.948, 10.167, 6.34], [8.339, 5.241, 7.676], [8.464, 3.611, 5.658], [7.568, 1.492, 9.276], [8.512, 5.652, 12.23], [0.79, 8.467, 12.336], [4.864, 2.089, 12.412], [4.161, 2.634, 6.842], [5.199, 0.071, 7.991], [8.218, 5.172, 6.057], [0.951, 0.298, 6.337], [2.693, 2.35, 6.17], [10.4, 7.28, 6.058], [2.547, 5.174, 7.601], [3.906, 0.121, 8.969], [10.104, 8.784, 10.117], [8.208, 7.57, 8.957], [5.4, 6.366, 7.524], [3.919, 6.022, 5.473], [6.625, 0.3, 8.698], [1.715, 1.569, 8.499], [2.803, 1.728, 10.885], [4.995, 1.237, 6.865], [9.597, 8.398, 8.688], [3.162, 4.442, 8.928], [3.12, 7.67, 7.402], [1.366, 6.71, 5.656], [7.033, 5.32, 11.61], [5.315, 6.206, 19.927], [1.775, 9.745, 23.522], [1.776, 6.247, 23.527], [5.405, 4.515, 17.872], [4.085, 4.515, 19.396], [1.773, 2.744, 23.523], [9.194, 8.001, 15.974], [7.925, 4.695, 17.706], [4.145, 1.16, 19.393], [2.858, 6.02, 18.896], [2.819, 2.947, 19.34], [2.551, 0.824, 18.072], [0.39, 8.355, 14.831], [4.18, 4.497, 21.513], [2.064, 5.603, 15.08], [9.429, 4.502, 21.512], [2.925, 7.996, 23.098], [5.168, 7.636, 17.786], [2.389, 8.893, 19.063], [9.433, 7.995, 21.513], [3.187, 8.438, 14.369], [2.922, 0.995, 23.095], [6.7, 0.998, 21.71], [0.992, 6.389, 17.838], [0.339, 9.745, 21.993], [5.59, 6.246, 21.997], [4.019, 7.9, 19.356], [9.051, 8.106, 19.453], [9.426, 1.001, 21.51], [1.455, 4.497, 21.708], [9.466, 9.749, 23.461], [9.464, 2.749, 23.463], [7.813, 7.72, 17.558], [9.468, 6.247, 23.469], [7.627, 0.915, 17.944], [8.026, 6.26, 19.738], [1.38, 9.602, 17.572], [9.253, 4.539, 19.35], [6.704, 4.498, 21.707], [10.055, 6.202, 16.462], [0.085, 2.625, 19.851], [2.058, 7.796, 16.776], [4.176, 0.996, 21.513], [7.027, 6.246, 23.526], [4.217, 9.748, 23.471], [8.624, 7.419, 14.222], [6.812, 2.862, 17.857], [8.171, 0.997, 23.095], [0.073, 6.317, 19.71], [4.217, 6.244, 23.466], [8.176, 7.996, 23.097], [1.46, 7.996, 21.707], [2.922, 4.494, 23.097], [7.023, 2.749, 23.524], [6.707, 7.995, 21.709], [5.586, 2.748, 21.997], [7.026, 9.745, 23.523], [9.037, 0.832, 19.486], [2.092, 0.007, 15.771], [5.588, 9.746, 21.998], [8.097, 2.844, 19.458], [7.935, 9.66, 19.747], [0.337, 2.747, 21.994], [10.277, 1.08, 17.586], [8.174, 4.497, 23.096], [1.451, 0.996, 21.706], [1.217, 2.56, 18.159], [0.339, 6.248, 21.997], [4.95, 1.614, 17.537], [6.617, 6.232, 18.274], [4.182, 8.002, 21.516], [4.213, 2.746, 23.465], [4.954, 9.813, 19.675], [1.937, 7.383, 15.019], [0.398, 4.351, 17.968], [6.192, 9.684, 16.963], [10.499, 9.876, 19.829], [10.204, 1.11, 12.607], [0.372, 2.652, 12.926], [4.444, 0.211, 15.381], [9.809, 8.489, 13.294], [10.339, 8.302, 17.855], [8.79, 4.679, 15.033], [7.931, 2.575, 16.128], [0.711, 5.729, 12.067], [8.616, 9.971, 15.878], [8.748, 1.06, 16.522], [1.866, 3.88, 14.88], [2.457, 2.816, 16.253], [5.387, 2.719, 19.865], [3.449, 1.294, 16.457]]}, "structure_after_r2SCAN": {"cell_angstrom": [10.5, 10.5, 29.0], "elements": "O Si O Si O O O Si Si Si Si O O O O O O O Si O O O O O O O O Si Si O O O Si Si Si Si O O O O O Si O Si Si O O Si O O O Si Si Si O O Si O O O O O O O O O O Si Si O O Si O O O O Hf O Hf O Hf O O O O O O O Hf O O O O Hf O Hf Hf Hf Hf Hf O O O O O O O O Hf Hf O O O O O O O O Hf Hf O O Hf O Hf O O Hf O Hf O Hf O O Hf O Hf O Hf Hf O Hf O O O Al O Sr O O Al O Al O Sr O O O Al Al O O Al", "tags": "1110001101110111100011001101110100101100111100011110000000010000010000011221121111111212211212212211222212111121112221121222222221121121221211221111111111111111111", "positions_angstrom": [[9.951, 3.565, 11.649], [3.262, 1.942, 12.338], [7.446, 1.474, 12.514], [8.991, 2.382, 6.577], [5.299, 9.043, 7.476], [9.316, 6.219, 5.491], [2.931, 0.535, 13.051], [8.798, 0.688, 11.929], [4.609, 7.704, 8.059], [1.933, 5.983, 10.982], [6.366, 2.465, 11.838], [1.872, 10.01, 10.304], [9.418, 9.768, 7.838], [8.732, 9.647, 12.335], [7.205, 5.229, 9.995], [3.337, 6.281, 11.739], [4.424, 5.144, 9.718], [3.86, 3.095, 8.364], [1.38, 1.75, 6.936], [6.755, 5.609, 5.483], [2.255, 3.057, 13.08], [4.65, 7.69, 9.693], [10.026, 8.776, 5.49], [5.055, 3.831, 6.224], [6.532, 2.401, 10.219], [8.696, 0.974, 10.287], [8.08, 2.36, 7.93], [4.601, 6.424, 10.717], [9.861, 5.117, 11.41], [0.203, 3.622, 14.421], [10.437, 7.407, 7.688], [6.665, 3.992, 12.338], [5.292, 5.45, 6.157], [2.692, 6.386, 6.508], [2.579, 0.769, 9.615], [8.342, 5.941, 9.116], [5.868, 6.44, 11.742], [9.738, 5.599, 9.876], [0.071, 2.704, 6.849], [8.96, 0.892, 5.872], [2.001, 4.619, 10.064], [3.163, 10.257, 14.452], [1.744, 7.323, 10.096], [1.11, 8.681, 10.749], [9.948, 10.167, 6.34], [8.339, 5.241, 7.676], [8.464, 3.611, 5.658], [7.549, 1.517, 9.26], [8.532, 5.721, 12.196], [0.853, 8.465, 12.297], [4.849, 2.236, 12.391], [4.161, 2.634, 6.842], [5.199, 0.071, 7.991], [8.218, 5.172, 6.057], [0.951, 0.298, 6.337], [2.693, 2.35, 6.17], [10.4, 7.28, 6.058], [2.547, 5.174, 7.601], [3.906, 0.121, 8.969], [10.15, 8.783, 10.098], [8.208, 7.57, 8.957], [5.4, 6.366, 7.524], [3.919, 6.022, 5.473], [6.625, 0.3, 8.698], [1.715, 1.569, 8.499], [2.834, 1.857, 10.79], [4.995, 1.237, 6.865], [9.597, 8.398, 8.688], [3.162, 4.442, 8.928], [3.12, 7.67, 7.402], [1.366, 6.71, 5.656], [7.052, 5.361, 11.595], [5.321, 6.546, 19.709], [1.762, 10.096, 23.307], [1.762, 6.598, 23.311], [5.387, 4.847, 17.652], [4.084, 4.853, 19.185], [1.76, 3.096, 23.308], [9.171, 8.311, 15.828], [7.916, 5.03, 17.481], [4.158, 1.502, 19.181], [2.864, 6.364, 18.714], [2.826, 3.286, 19.137], [2.556, 1.151, 17.893], [0.38, 8.669, 14.732], [4.167, 4.849, 21.298], [2.013, 5.885, 14.93], [9.416, 4.854, 21.296], [2.912, 8.347, 22.883], [5.156, 7.975, 17.567], [2.398, 9.237, 18.883], [9.42, 8.346, 21.298], [3.211, 8.686, 14.255], [2.909, 1.347, 22.88], [6.687, 1.349, 21.494], [0.999, 6.726, 17.671], [0.326, 10.096, 21.778], [5.577, 6.598, 21.782], [4.022, 8.243, 19.142], [9.022, 8.443, 19.25], [9.413, 1.353, 21.295], [1.442, 4.849, 21.493], [9.453, 10.1, 23.246], [9.451, 3.101, 23.247], [7.788, 8.074, 17.385], [9.454, 6.598, 23.253], [7.626, 1.246, 17.742], [8.008, 6.588, 19.52], [1.351, 9.935, 17.417], [9.249, 4.89, 19.12], [6.691, 4.85, 21.492], [10.024, 6.515, 16.356], [0.088, 2.944, 19.642], [2.054, 8.11, 16.617], [4.163, 1.348, 21.297], [7.014, 6.598, 23.31], [4.204, 10.099, 23.255], [8.667, 7.568, 14.105], [6.815, 3.194, 17.633], [8.158, 1.349, 22.879], [0.062, 6.662, 19.532], [4.204, 6.596, 23.251], [8.163, 8.347, 22.882], [1.446, 8.348, 21.492], [2.909, 4.846, 22.882], [7.01, 3.1, 23.309], [6.694, 8.347, 21.493], [5.573, 3.099, 21.781], [7.012, 10.097, 23.308], [9.045, 1.187, 19.269], [2.088, 0.299, 15.62], [5.574, 10.097, 21.782], [8.108, 3.193, 19.228], [7.952, 10.015, 19.577], [0.324, 3.099, 21.778], [10.275, 1.406, 17.364], [8.161, 4.849, 22.881], [1.438, 1.348, 21.491], [1.227, 2.884, 17.964], [0.326, 6.599, 21.782], [4.951, 1.942, 17.326], [6.599, 6.562, 18.052], [4.168, 8.354, 21.3], [4.2, 3.098, 23.25], [4.968, 10.152, 19.473], [1.92, 7.666, 14.864], [0.43, 4.678, 17.796], [6.19, 10.024, 16.736], [10.518, 10.239, 19.598], [10.163, 1.207, 12.651], [0.353, 2.755, 12.894], [4.431, 0.508, 15.206], [9.846, 8.623, 13.178], [10.323, 8.634, 17.674], [8.815, 5.003, 14.88], [7.918, 2.88, 15.914], [0.716, 5.768, 12.031], [8.572, 10.276, 15.68], [8.74, 1.368, 16.307], [1.855, 4.157, 14.717], [2.477, 3.125, 16.08], [5.394, 3.064, 19.651], [3.444, 1.597, 16.274]]}, "run_times": ["melt and quench of 2 cells with the learned potential PET-MAD, 64 runs (163 atoms): 3,071 to 5,896 s each on 4 vCPUs (AMD EPYC, Intel Xeon).", "r²SCAN relaxation, 128 runs (163 atoms): 116 to 960 s each on 16 vCPUs (AMD EPYC, Intel Xeon).", "HSE06 single point, 4 runs (163 atoms): 497 to 855 s each on 16 vCPUs (AMD EPYC, Intel Xeon)."]}